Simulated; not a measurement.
{"formula": "KLuW2O8", "space_group": "C2/c", "property": "sound speeds, the Debye temperature, and rough estimates of the thermal conductivity", "method": {"name": "Christoffel's equation for sound, starting from the crystal as relaxed in AM05", "program": "VASP 6.6.1", "in_general": "The elastic constants, from strained cells in the ground state's own method, give the speeds and the Debye temperature. Cahill's model gives the conductivity of a glass, and Slack's formula a rough one for the crystal, with no scattering calculated and the anharmonicity guessed from Poisson's ratio. In our test on 51 measured crystals, with r²SCAN's elastic constants, Slack's was typically off by a factor of 2.6, either way. The ground state's own program gives the stresses. Our own scripts fit the elastic constants to them, and apply the published formulas."}, "values": {"longitudinal_sound_speed_of_a_polycrystal_in_km/s": null, "shear_sound_speed_of_a_polycrystal_in_km/s": null, "Debye_mean_of_the_sound_speeds_in_km/s": null, "highest_sound_speed_in_any_direction_in_km/s": null, "lowest_sound_speed_in_any_direction_in_km/s": null, "acoustic_impedance_of_a_polycrystal_in_MRayl": null, "Debye_temperature_from_the_elastic_constants_in_K": null, "least_lattice_thermal_conductivity_at_300_K_by_Cahill's_model_in_W/(m_K)": null, "lattice_thermal_conductivity_at_300_K_by_Slack's_formula_in_W/(m_K)": null}, "structure": {"cell": {"a": 10.714, "b": 10.299, "c": 7.473, "beta": 131.04}, "sites": [["K", "4e", 0, 0.2039, 0.25], ["Lu", "4e", 0, 0.7734, 0.25], ["W", "8f", 0.1972, 0.4997, 0.2331], ["O", "8f", 0.0193, 0.3902, 0.9649], ["O", "8f", 0.1301, 0.0896, 0.6915], ["O", "8f", 0.1914, 0.427, 0.4462], ["O", "8f", 0.2152, 0.1553, 0.1183]], "relaxed_in": "AM05", "starting_structure": "a measured one from the Crystallography Open Database"}, "notes_on_the_results": {"notes": ["Sound, from the elastic constants by VASP's AM05: there are no speeds to give.", "Elastic constants in GPa (atoms relaxed under strains of about 1%, x along a and y in the plane of a and b): C₁₁ = 115, C₁₂ = 42.1, C₁₃ = 69.0, C₂₂ = 163, C₂₃ = 77.8, C₃₃ = 177, C₄₄ = 58.2, C₅₅ = 60.8, C₆₆ = −3.9, C₁₅ = −13.3, C₂₅ = 6.1, C₃₅ = 11.3, C₄₆ = −20.4.", "The crystal is mechanically unstable, and has no moduli: a strain in the proportions ε₄ = 0.3, ε₆ = 1 lowers its energy."]}, "run_times": {"this_calculation": ["The learned potential PET-OMat, finite-difference Hessian to precondition DFT's relaxation, 9 runs (24 atoms): 10 to 15 s each on 4 vCPUs (AMD EPYC), summing to 2.0 min.", "VASP, AM05 relaxation in a fixed cell for the elastic constants, 9 runs (24 atoms, 60 k-points): from 6.5 min (4 steps) to 19 min (7 steps) on 32 vCPUs, summing to 96 min.", "Together these used 51 vCPU-hours."]}}